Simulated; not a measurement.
{"title": "C₂H₅* + H* → C₂H₆(g), at two bonded surface atoms (In–C₂H₅ and N–H) on InN(10-10)", "sort": "recombinative desorption", "process": "epitaxy on InN from the vapour, or its doping, pretreatment or contamination", "equation": "C₂H₅* + H* → C₂H₆(g)", "surface": "InN(10-10): the unreconstructed m-plane. It is clean but for the reacting site. The site is two bonded surface atoms (In and N), of which the first bears C₂H₅ and the second H. In the equation, * marks a group on the surface.", "series": [{"series": "recombinative desorption, as the crystal changes (reaction: C₂H₅* + H* → C₂H₆(g); face: (10-10); cover of the other sites: none; site: two bonded surface atoms)", "what_changes": "the crystal", "here": "InN, at two bonded surface atoms (In–C₂H₅ and N–H)"}, {"series": "recombinative desorption, as the reaction changes (crystal: InN; face: (10-10); cover of the other sites: none; site: two bonded surface atoms)", "what_changes": "the reaction", "here": "C₂H₅* + H* → C₂H₆(g), at two bonded surface atoms (In–C₂H₅ and N–H)"}, {"series": "recombinative desorption, as the face changes (reaction: C₂H₅* + H* → C₂H₆(g); crystal: InN; cover of the other sites: none; at two bonded surface atoms (In–C₂H₅ and N–H))", "what_changes": "the face", "here": "(10-10)"}, {"series": "recombinative desorption, as the site changes (reaction: C₂H₅* + H* → C₂H₆(g); crystal: InN; face: (10-10); cover of the other sites: none)", "what_changes": "the site", "here": "at two bonded surface atoms (In–C₂H₅ and N–H)"}], "method": {"slab": "The slab has 6 atomic layers, and was built at the bulk's r²SCAN+rVV10 lattice constants. Its lowest two layers are held, as is the underside's ending of H. The top's reconstruction and cover were chosen, and weren't tested against others. For this record DFT relaxed all but the 48 held atoms of the slab's 120 (In₄₈C₂H₂₂N₄₈), in a periodic cell of 14.15 by 11.41 Å at 90° (1.61 nm²) that is 25 Å high.", "dft": "Plane-wave PAW DFT in our DFT code, with a cutoff of 510 eV (around which the plane waves fade out), a 2×2 mesh of k-points shifted from Γ by 0.5 and 0.5 of a step, Gaussian smearing of 0.02 eV and a dipole correction. Each gas is one molecule in a box, at the same cutoff. Structures were converged on r²SCAN+rVV10's own forces, to 0.03 eV/Å unless a doubt says otherwise, by our optimiser, in which a learned potential only chooses the next point. Each energy is then a single point with a search for lower electronic states, magnetic ones included. The values in HSE06-D3(BJ), rev-vdW-DF2 and RPBE are such single points on r²SCAN+rVV10's structures, and not those methods' own minima or saddles. RPBE has no dispersion term, so can put a state that dispersion binds, as it does a large adsorbed molecule, far too high.", "search": "Paths were searched with the potential PET-MAD (PET-MAD-S 1.6, learned from r²SCAN without spin), with D3(BJ) added. From 1 choice of reacting atoms it relaxed 108 poses with the bonds half made, tried to climb from 14 of them to saddles, and drove the bonds from 10 other starts, and found 24 paths, repeats included. One of the lowest paths was then tried in DFT. Each saddle has a negative curvature in DFT, and was followed down on both sides. A lower path, or another reaction altogether, may exist.", "zero_point_terms": "They are harmonic, from the vibrations of 14 atoms at and around the reacting bonds, with all the others held. Each is for r²SCAN+rVV10's own states, and needn't suit a method whose value is between others.", "warnings": "The optimiser's points go through the program's interface for dynamics, which can warn of a trajectory's energy whenever the search jumps to an unrelated structure. A real change of electronic state at a given structure shows against its single point, and is then listed as a doubt."}, "known_errors": ["This sort of step missed our check against measurements. Against 6 measured barriers to the desorption of H₂ from Si, Ge and diamond, and of HCl and HBr from Ge, with zero-point terms added and the lowest of our mechanisms for each, r²SCAN+rVV10 was off by 0.33 eV on average (15% of their mean size), and too high in 4. On the same structures the error was 0.34 eV (15%) in HSE06-D3(BJ), 0.43 eV (19%) in rev-vdW-DF2, 0.49 eV (21%) in RPBE. Of 8 differences over 0.3 eV between those cases, r²SCAN+rVV10 had the right sign in 8, and was off by 0.63 eV (39%) on average. Most of the references rest on desorption peaks with an assumed prefactor, and are uncertain by about 15%. The largest misses, on diamond, are each for one mechanism. ", "In 94 random steps of this kind, a second search with two to four times the tries found a path more than 0.1 eV lower, or one with no barrier, in 6, where barriers averaged 1.0 eV. Six slower ones hadn't ended, and neither search can find a mechanism that wasn't among its routes.", "On our structures, mostly of non-metals, VASP's single points repeated 133 of r²SCAN+rVV10's barriers to 0.008 eV on average (1% of their mean size), and 159 reaction energies to 0.012 eV (1%). A finer k-mesh moved such values by under 0.01 eV on average (under 1%), and by 0.17 eV at most.", "Energies are electronic ones, extrapolated to no smearing, with no zero-point, thermal or entropy terms and no spin–orbit coupling. They hold for this slab and coverage, and the slab's size wasn't varied for this case."], "reacting_bonds": {"site_and_mechanism": "the two groups join and leave", "bonds_to_form": ["C114–H113"], "bonds_to_break": ["In2–C114", "N6–H113"]}, "outcome": "One saddle was found on the path.", "values": [{"quantity": "barrier", "definition": "The energy of the saddle less that of the surface before the step.", "eV": {"r²SCAN+rVV10": 2.38, "HSE06-D3(BJ)": 2.46, "rev-vdW-DF2": 2.31, "RPBE": 2.32}, "agreement": "The slab's 3 methods with dispersion span 0.15 eV, or 6% of r²SCAN+rVV10's value.", "zero_point_term_to_add_eV": {"r²SCAN+rVV10": -0.15}}, {"quantity": "reverse barrier", "definition": "The energy of the saddle less that of the path's end.", "eV": {"r²SCAN+rVV10": 1.09, "HSE06-D3(BJ)": 1.08, "rev-vdW-DF2": 1.1, "RPBE": 1.17}, "agreement": "The slab's 3 methods with dispersion span 0.02 eV, or 2% of r²SCAN+rVV10's value.", "zero_point_term_to_add_eV": {"r²SCAN+rVV10": -0.14}}, {"quantity": "reaction energy", "definition": "The energy of the products apart less that of the surface before the step. It's negative where the step releases energy. The surface after is the lowest of 2 relaxed forms.", "eV": {"r²SCAN+rVV10": 1.69, "HSE06-D3(BJ)": 1.81, "rev-vdW-DF2": 1.48, "RPBE": 0.96}, "agreement": "The slab's 3 methods with dispersion agree on the sign, and span 0.33 eV, or 20% of r²SCAN+rVV10's value. RPBE, without dispersion, has the same sign as r²SCAN+rVV10.", "zero_point_term_to_add_eV": {"r²SCAN+rVV10": -0.03}}, {"quantity": "reaction energy before anything leaves", "definition": "The energy of the path's end less that of the surface before the step.", "eV": {"r²SCAN+rVV10": 1.29, "HSE06-D3(BJ)": 1.38, "rev-vdW-DF2": 1.21, "RPBE": 1.15}, "agreement": "The slab's 3 methods with dispersion agree on the sign, and span 0.17 eV, or 13% of r²SCAN+rVV10's value. RPBE, without dispersion, has the same sign as r²SCAN+rVV10.", "zero_point_term_to_add_eV": {"r²SCAN+rVV10": -0.01}}, {"quantity": "desorption energy of what leaves", "definition": "The energy of the products apart less that of the path's end. It includes the surface's relaxation afterwards, and no barrier to it was searched for.", "eV": {"r²SCAN+rVV10": 0.4, "HSE06-D3(BJ)": 0.43, "rev-vdW-DF2": 0.28, "RPBE": -0.19}, "agreement": "The slab's 3 methods with dispersion agree on the sign, and span 0.15 eV, or 37% of r²SCAN+rVV10's value. RPBE, without dispersion, has the opposite sign to r²SCAN+rVV10.", "zero_point_term_to_add_eV": {"r²SCAN+rVV10": -0.03}}], "rate_constants": {"about": "log₁₀ of rates in s⁻¹ over one saddle at one site, by harmonic transition-state theory. Each takes its method's energies, and r²SCAN+rVV10's quantum vibrations of the atoms that the zero-point terms cover, with those under 50 cm⁻¹ raised to that. The spread is that of the methods with dispersion. It isn't the whole error, since tunnelling, other paths, anharmonic motion and the other atoms' entropy are left out. None is given where a barrier is too low for the theory, or from a molecule that the method binds by under 3kT. They haven't been checked against measurements, and aren't rates of growth or etching.", "tables": [{"of": "From the surface before the step over the saddle.", "rates": [{"celsius": 400, "log10_per_second": {"r²SCAN+rVV10": -3.7, "HSE06-D3(BJ)": -4.3, "rev-vdW-DF2": -3.1, "RPBE": -3.2}, "spread_in_decades": 1.2}, {"celsius": 550, "log10_per_second": {"r²SCAN+rVV10": -0.6, "HSE06-D3(BJ)": -1.1, "rev-vdW-DF2": -0.1, "RPBE": -0.2}, "spread_in_decades": 1.0}, {"celsius": 700, "log10_per_second": {"r²SCAN+rVV10": 1.6, "HSE06-D3(BJ)": 1.2, "rev-vdW-DF2": 2.0, "RPBE": 1.9}, "spread_in_decades": 0.8}]}, {"of": "Backwards from the path's end over the saddle. The molecule can desorb instead, so this doesn't rank gases by how readily they react.", "rates": [{"celsius": 400, "log10_per_second": {"r²SCAN+rVV10": 4.7, "HSE06-D3(BJ)": 4.9, "rev-vdW-DF2": 4.7, "RPBE": null}, "spread_in_decades": 0.2}, {"celsius": 550, "log10_per_second": {"r²SCAN+rVV10": 6.1, "HSE06-D3(BJ)": 6.2, "rev-vdW-DF2": 6.0, "RPBE": null}, "spread_in_decades": 0.2}, {"celsius": 700, "log10_per_second": {"r²SCAN+rVV10": 7.0, "HSE06-D3(BJ)": 7.1, "rev-vdW-DF2": 7.0, "RPBE": null}, "spread_in_decades": 0.1}]}]}, "states": {"about": "All of these are r²SCAN+rVV10's, unless a key names another method. An atom's number is its place in the cell, and a bonded neighbour is any atom within about 1.3 times the sum of the covalent radii, which at a saddle can be a mere contact. Energies count from the surface before the step, with any arriving gas far away. An imaginary wavenumber is from DFT's curvature along a direction that the optimiser's model gave, so its size is a lower limit. A slab's gap and edges are those of the whole thin slab at its k-points, surface states and underside included, so they aren't the material's own. Those points omit Γ, so they can overstate even the slab's gap, and serve only to compare states. Where a molecule has no bound empty level, its LUMO is a state of its box. The dipole is the whole cell's, and is positive where its positive end is on top.", "in_order": [{"state": "the surface before the step", "is": "a minimum", "energy_eV": 0.0, "lengths_Å": {"C114–H113": 3.42, "In2–C114": 2.18, "N6–H113": 1.02}, "bonded_neighbours_Å": {"In2": "N23 2.18, N22 2.19, N6 2.20, C114 2.18", "N6": "H113 1.02, In27 2.15, In26 2.15, In2 2.20", "H113": "N6 1.02", "C114": "H119 1.09, H120 1.09, C115 1.53, In2 2.18"}, "bader_charges_e": {"In2": 1.46, "N6": -1.41, "H113": 0.33, "C114": -0.3}, "gap_eV": {"r²SCAN+rVV10": 1.23, "HSE06-D3(BJ)": 1.85}, "band_edges_from_the_vacuum_eV": {"r²SCAN+rVV10": {"highest_filled": -5.26, "lowest_empty": -4.03}, "HSE06-D3(BJ)": {"highest_filled": -5.62, "lowest_empty": -3.77}}, "dipole_e_Å": 0.66}, {"state": "the path's start", "is": "a minimum", "energy_eV": 0.0, "lengths_Å": {"C114–H113": 3.42, "In2–C114": 2.18, "N6–H113": 1.02}}, {"state": "the saddle", "is": "a saddle", "energy_eV": 2.38, "lengths_Å": {"C114–H113": 1.39, "In2–C114": 2.46, "N6–H113": 1.42}, "angles_deg": {"In2–C114–H113": 55, "N6–H113–C114": 165}, "imaginary_wavenumber_per_cm": 1593, "bonded_neighbours_Å": {"In2": "H113 2.02, N22 2.11, N23 2.11, N6 2.14, C114 2.46", "N6": "In27 2.11, In26 2.11, In2 2.14", "H113": "C114 1.39, In2 2.02", "C114": "H119 1.10, H120 1.10, H113 1.39, C115 1.53, In2 2.46"}, "bader_charges_e": {"In2": 1.54, "N6": -1.5, "H113": 0.34, "C114": -0.35}, "gap_eV": {"r²SCAN+rVV10": 1.09, "HSE06-D3(BJ)": 1.72}, "dipole_e_Å": 0.67}, {"state": "the path's end", "is": "a minimum", "energy_eV": 1.29, "lengths_Å": {"C114–H113": 1.1, "In2–C114": 3.3, "N6–H113": 3.04}, "bonded_neighbours_Å": {"In2": "N6 2.04, N23 2.12, N22 2.12", "N6": "In2 2.04, In26 2.10, In27 2.11", "H113": "C114 1.10", "C114": "H119 1.09, H120 1.10, H113 1.10, C115 1.52"}, "bader_charges_e": {"In2": 1.45, "N6": -1.45, "H113": -0.03, "C114": 0.02}, "gap_eV": {"r²SCAN+rVV10": 1.19, "HSE06-D3(BJ)": 1.81}, "dipole_e_Å": 0.74}, {"state": "the surface after the step", "is": "a minimum", "bonded_neighbours_Å": {"In2": "N6 2.04, N23 2.12, N22 2.12", "N6": "In2 2.04, In27 2.11, In26 2.11"}, "bader_charges_e": {"In2": 1.42, "N6": -1.45}, "gap_eV": {"r²SCAN+rVV10": 1.18, "HSE06-D3(BJ)": 1.79}, "band_edges_from_the_vacuum_eV": {"r²SCAN+rVV10": {"highest_filled": -5.41, "lowest_empty": -4.24}, "HSE06-D3(BJ)": {"highest_filled": -5.73, "lowest_empty": -3.94}}, "dipole_e_Å": 0.52}, {"state": "the leaving gas", "is": "a molecule of C₂H₆", "lengths_Å": {"C114–H113": 1.09}, "bonded_neighbours_Å": {"H113": "C114 1.09", "C114": "H120 1.09, H119 1.09, H113 1.09, C115 1.52"}, "bader_charges_e": {"H113": -0.02, "C114": 0.06}, "homo_lumo_gap_eV": {"r²SCAN+rVV10": 8.37, "HSE06-D3(BJ)": 8.77}}]}, "structures": {"about": "Positions in Å of the reacting groups and the atoms that hold them, with the vacuum along +z. The slab is periodic in its plane, so two bonded atoms may be printed a cell apart. The minima and saddles are r²SCAN+rVV10's.", "the path's start": "In2 5.32 2.75 14.98; N6 5.31 4.95 14.75; N22 3.58 2.15 13.81; N23 7.04 2.15 13.76; In26 3.50 5.65 13.82; In27 7.11 5.64 13.82; H113 5.31 5.29 15.71; C114 5.71 2.17 17.04; C115 7.21 2.01 17.29; H116 7.44 1.74 18.33; H117 7.65 1.22 16.67; H118 7.75 2.96 17.10; H119 5.28 2.91 17.72; H120 5.20 1.22 17.21", "the saddle": "In2 5.30 2.84 14.61; N6 5.32 4.97 14.81; N22 3.51 2.10 13.77; N23 7.10 2.11 13.76; In26 3.56 5.67 13.89; In27 7.07 5.67 13.87; H113 5.38 4.27 16.04; C114 5.49 3.29 17.02; C115 6.93 3.08 17.45; H116 7.03 2.87 18.52; H117 7.39 2.22 16.93; H118 7.54 3.96 17.23; H119 4.95 3.96 17.70; H120 4.91 2.35 17.09", "the path's end": "In2 5.32 2.99 14.55; N6 5.31 5.02 14.83; N22 3.54 2.12 13.78; N23 7.08 2.12 13.76; In26 3.55 5.67 13.89; In27 7.07 5.67 13.88; H113 6.58 3.13 16.85; C114 6.77 2.20 17.40; C115 8.24 1.83 17.38; H116 8.47 1.07 18.13; H117 8.54 1.35 16.43; H118 8.88 2.70 17.58; H119 6.41 2.39 18.41; H120 6.15 1.40 16.98"}, "run_times": ["relaxations with the learned potential PET-MAD and D3(BJ) (120 atoms): 53 s on 8 vCPUs (AMD EPYC).", "search for the step's paths with the learned potential PET-MAD and D3(BJ) (120 atoms): 1,427 s on 16 vCPUs (AMD EPYC).", "r²SCAN+rVV10 relaxation in our DFT code, with the learned potential PET-MAD choosing the steps, 3 runs (112 to 120 atoms): 66 to 134 s each on 16 vCPUs (AMD EPYC, Intel Xeon).", "r²SCAN+rVV10 single point in our DFT code, with a search for lower electronic states, 7 runs (112 to 120 atoms): 142 to 370 s each on 16 vCPUs (AMD EPYC, Intel Xeon).", "r²SCAN+rVV10 search for saddles and their ends in our DFT code, with the learned potential PET-MAD choosing the steps (120 atoms): 720 s on 16 vCPUs (AMD EPYC).", "r²SCAN+rVV10 relaxation of a molecule in our DFT code, with the learned potential PET-MAD choosing the steps (8 atoms): 26 s on 8 vCPUs (AMD EPYC).", "r²SCAN+rVV10 single point of a molecule in our DFT code, with a search for lower electronic states (8 atoms): 23 s on 8 vCPUs (AMD EPYC 9755).", "rev-vdW-DF2 single point of a molecule in our DFT code, with a search for lower electronic states (8 atoms): 42 s on 8 vCPUs (Intel Xeon).", "RPBE single point of a molecule in our DFT code, with a search for lower electronic states (8 atoms): 10 s on 8 vCPUs (AMD EPYC).", "HSE06-D3(BJ) single point of a molecule in our DFT code, with a search for lower electronic states (8 atoms): 45 s on 8 vCPUs (Intel Xeon).", "rev-vdW-DF2 single point in our DFT code, with a search for lower electronic states (120 atoms): 288 s on 16 vCPUs (AMD EPYC 9755).", "RPBE single point in our DFT code, with a search for lower electronic states (120 atoms): 92 s on 16 vCPUs (AMD EPYC).", "HSE06-D3(BJ) single point in our DFT code, with a search for lower electronic states (120 atoms): 1,166 s on 16 vCPUs (AMD EPYC).", "rev-vdW-DF2 single points on 3 structures in our DFT code, with a search for lower electronic states (120 atoms): 822 s on 16 vCPUs (AMD EPYC 9755).", "RPBE single points on 3 structures in our DFT code, with a search for lower electronic states (120 atoms): 652 s on 16 vCPUs (Intel Xeon).", "HSE06-D3(BJ) single points on 3 structures in our DFT code, with a search for lower electronic states (120 atoms): 4,930 s on 16 vCPUs (Intel Xeon).", "r²SCAN+rVV10 force constants by finite differences in our DFT code, 4 runs (112 to 120 atoms): 1,056 to 2,806 s each on 16 vCPUs (AMD EPYC, AMD EPYC 9755, Intel Xeon).", "r²SCAN+rVV10 force constants by finite differences in our DFT code (8 atoms): 132 s on 8 vCPUs (AMD EPYC)."]}